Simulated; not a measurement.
{"material": "ZrO2 with Si on 6.25% of the cation sites, as a (111) film at +1% biaxial strain", "series": ["Fluorite oxides with 2 Si on cation sites, in a cell of 32 formula units, as a (111) film at +1% strain: the host changes", "ZrO2 with 2 Si on cation sites, in a cell of 32 formula units, as a (111) film: the strain changes", "ZrO2 with 2 X on cation sites, in a cell of 32 formula units, as a (111) film at +1% strain: the element X changes"], "method": "Plane-wave PAW DFT in our DFT code, with static nuclei, in a neutral periodic cell of 32 formula units, Zr30Si2O64. Structures were searched with the learned potential PET-MAD, which also proposed the steps, and relaxed on r²SCAN+rVV10's forces at the k-point (¼, ¼, ¼). Values in r²SCAN, PBEsol and LDA are each relaxed again in that functional, on its own lattice, and HSE06's are single points on the r²SCAN+rVV10 structures. Energies, gaps and charges are taken on four k-points that include Γ, after a search for lower electronic states, which also tries spin in the main method, and in the others if the gap is narrow. A gap is between the last filled and the first empty level there, a defect's included. The smooth cutoff is centred at 570 eV, or 510 eV in HSE06. The film is a bulk cell with no surfaces, whose plane is held at this strain from the same composition's stress-free polar phase (positive is tensile). It can stretch and shear out of that plane. The polar phase's long axis is a, its polar and spacer layers alternate along b, and its polar axis is c. Space groups are those of the pure oxides. Each phase was tested for a plateau by relaxing its atoms further, towards 0.001 eV/Å, and then its cell if they moved, and any fall of over 0.5 meV per formula unit was kept. The cations are in one fixed quasi-random arrangement. Coordinations are Hoppe's effective ones, with their weighted bond lengths. The search for the tetragonal phase leans against forms in which Hf and Zr lose their eighth bond, and of two searches for a sevenfold phase, one that keeps it whole is preferred to one that half collapses. Each rival phase is clamped to the same plane, in the lowest of the orientations that fit it best. The polar phase has the film's named orientation, and is listed again in its own lowest one, which is the fair match for its rivals. Lattices are in the first one's axes. The orientations that are tried follow the pure phase's shape and symmetry, so with dopants or vacancies an untried one can lie lower. For the monoclinic phase, a second search over more orientations found a form that is 6.0 meV per formula unit lower in r²SCAN+rVV10. Each other functional tried both forms, and has its lower one, which is the second search's in PBEsol and LDA. For the other phases the other methods keep the main one's orientations, which needn't be their lowest, as the functionals differ in how far they favour a denser one. A phase that wasn't found may last in an orientation that fits less well. Two cells' levels are lined up by the mean electrostatic potential at their O atoms. There is no vibrational, surface or interface energy.", "known_errors": ["The checks against measurements give mean differences, for r²SCAN+rVV10 unless another method is named. Our marks were set beforehand. A value's is in brackets, and changes between compositions or stresses have to be within 50% of their size, with 80% going the right way.", "The polar phase's lattice constants, against measured ones of HfO2 with Ce, Y or Zr and of ZrO2: 0.6% off on 16 values (mark 1%). This met our marks.", "The HSE06 gap, against a film of Hf0.5Zr0.5O2: 6% too high on 1 value (mark 10%). This met our marks.", "The tetragonal phase's energy over the monoclinic's at 0 K, against the heats of that change in hot HfO2 and ZrO2: 28% too high on 2 values (mark 30%); the change is 98% off. This missed our marks.", "Whether the dopants with which one lab found a high remanent polarisation (Y, La, Sr, Ba, Nd, Sm and Er) favour polar over monoclinic HfO2, at 6.25%, more than those with a low one (Al, Ga, In, Mg, Co and Ni): 42 of 42 pairs go the right way. This met our marks. The order within either group wasn't tested.", "Which way HfO2's phases move with more Y, Sr, Ba, Mg or Ce, against experiment: 5 of 6 go the right way. This met our marks. The wrong one is Mg's.", "Other dopants weren't checked, nor the effects of vacancies or strain.", "VASP's r²SCAN+rVV10 differs by 6% on 23 energies (of 36 meV per formula unit on average).", "In undoped crystals, on 33 energies (of 47 meV per formula unit on average), the differences from the RPA are 6% for r²SCAN+rVV10, 33% for r²SCAN, 13% for PBEsol, 35% for LDA and 50% for HSE06.", "A doped cell's stress-free phases are searched twice, the second time harder. So a lower form may remain.", "Another quasi-random arrangement of the dopants changed 84 energies between phases by 24% on average, and 28 meV per formula unit at most."], "doubts": ["Some of these results are doubtful; see the notes after them."], "energy_over_the_polar_phase_meV_per_formula_unit": {"monoclinic (P2₁/c)": {"r²SCAN+rVV10": 46.8, "PBEsol": 30.7, "LDA": 31.3, "HSE06": 24.6, "methods_agree_on_the_sign": "yes among these, but the polar phase isn't kept in r²SCAN"}, "antipolar orthorhombic (Pbca)": {"r²SCAN+rVV10": 38.8, "PBEsol": 38.6, "LDA": 30.8, "HSE06": 53.7, "methods_agree_on_the_sign": "yes among these, but the polar phase isn't kept in r²SCAN"}, "tetragonal (P4₂/nmc)": {"methods_agree_on_the_sign": "yes among these, but the polar phase isn't kept in r²SCAN"}, "best-oriented polar": {"r²SCAN+rVV10": 0.0, "PBEsol": 0.0, "LDA": 0.0, "HSE06": 0.0, "methods_agree_on_the_sign": "too close to tell among these, but the polar phase isn't kept in r²SCAN"}}, "lowest_of_these": {"r²SCAN+rVV10": "tetragonal", "PBEsol": "tetragonal", "LDA": "tetragonal", "HSE06": "tetragonal"}, "changes": {"from": "ZrO2 with Si on 6.25% of the cation sites, as a (111) film at 0% biaxial strain", "the monoclinic (P2₁/c) phase's energy over that of the polar phase in the film's named orientation, in meV per formula unit": {"r²SCAN+rVV10": 13.8, "PBEsol": 14.9, "HSE06": 19.2, "methods_agree_on_the_sign": "yes among these, but the polar phase isn't kept in r²SCAN, and there is no value in LDA", "note": "In the other case a cell that this rests on has partly collapsed towards another phase or variant. Its record lists a further doubt on this."}, "the antipolar orthorhombic (Pbca) phase's energy over that of the polar phase in the film's named orientation, in meV per formula unit": {"r²SCAN+rVV10": 12.0, "PBEsol": 13.1, "LDA": 13.5, "HSE06": 13.0, "methods_agree_on_the_sign": "yes among these, but the polar phase isn't kept in r²SCAN"}, "the tetragonal (P4₂/nmc) phase's energy over that of the polar phase in the film's named orientation, in meV per formula unit": {"r²SCAN+rVV10": -0.2, "PBEsol": -1.5, "LDA": 4.8, "HSE06": -3.9, "methods_agree_on_the_sign": "no among these, but the polar phase isn't kept in r²SCAN"}, "the best-oriented polar phase's energy over that of the polar phase in the film's named orientation, in meV per formula unit": {"r²SCAN+rVV10": 0.0, "PBEsol": 0.0, "LDA": 0.0, "HSE06": 0.0, "methods_agree_on_the_sign": "too close to tell among these, but the polar phase isn't kept in r²SCAN"}, "the polar phase's gap, in eV": {"r²SCAN+rVV10": 0.01, "PBEsol": -0.03, "LDA": -0.03, "HSE06": 0.0, "methods_agree_on_the_sign": "too close to tell among these, but the polar phase isn't kept in r²SCAN"}, "the polar phase's last filled and first empty levels, in eV": {"HSE06": [-0.02, -0.01]}}, "phases": {"polar orthorhombic (Pca2₁)": {"search": "PET-MAD relaxed 17 starts, of which 17 kept this phase, and r²SCAN+rVV10 refined 2.", "r²SCAN+rVV10": {"a_b_c_A": [5.297, 5.08, 5.067], "angles_deg": [90.7, 91.2, 90.9], "volume_per_cation_site_A3": 34.07, "by_element": {"Si": {"coordination": 4.5, "bond_A": 1.718, "bader_charge_e": 3.3}, "Zr": {"coordination": 6.4, "bond_A": 2.134, "bader_charge_e": 2.69}, "O": {"coordination": 3.0, "bond_A": 2.083, "bader_charge_e": -1.36}}, "mean_anion_shifts_from_fluorite_A": {"tetragonal_along_a": 0.388, "polar_along_c": 0.207, "antipolar_along_c": 0.226}, "mean_stress_in_the_plane_GPa": 1.3, "rms_shift_from_the_pure_phase_A": 0.26}, "PBEsol": {"a_b_c_A": [5.283, 5.07, 5.051], "angles_deg": [90.8, 91.2, 90.9]}, "LDA": {"a_b_c_A": [5.236, 5.027, 5.017], "angles_deg": [90.8, 91.1, 90.9]}, "gap_eV": {"r²SCAN+rVV10": 4.29, "PBEsol": 3.74, "LDA": 3.73, "HSE06": 5.42}}, "monoclinic (P2₁/c)": {"search": "PET-MAD relaxed 30 starts, of which 26 kept this phase, and r²SCAN+rVV10 refined 10.", "r²SCAN+rVV10": {"a_b_c_A": [5.131, 5.277, 4.938], "angles_deg": [89.9, 94.7, 90.6], "volume_per_cation_site_A3": 33.31, "by_element": {"Si": {"coordination": 5.7, "bond_A": 1.838, "bader_charge_e": 3.29}, "Zr": {"coordination": 6.6, "bond_A": 2.13, "bader_charge_e": 2.68}, "O": {"coordination": 3.2, "bond_A": 2.096, "bader_charge_e": -1.36}}, "mean_stress_in_the_plane_GPa": -3.5}, "r²SCAN": {"a_b_c_A": [5.079, 5.251, 5.471], "angles_deg": [84.9, 89.5, 91.8]}, "PBEsol": {"a_b_c_A": [5.118, 5.271, 4.922], "angles_deg": [89.9, 94.7, 90.5]}, "LDA": {"a_b_c_A": [5.062, 5.237, 4.888], "angles_deg": [89.8, 94.7, 90.5]}, "gap_eV": {"r²SCAN+rVV10": 3.98, "r²SCAN": 4.55, "PBEsol": 3.46, "LDA": 3.47, "HSE06": 5.71}, "last_filled_and_first_empty_levels'_shifts_from_the_polar_phase_eV": {"HSE06": [-0.19, 0.1]}}, "antipolar orthorhombic (Pbca)": {"search": "PET-MAD relaxed 20 starts, of which 20 kept this phase, and r²SCAN+rVV10 refined 2.", "r²SCAN+rVV10": {"a_b_c_A": [5.254, 5.063, 5.094], "angles_deg": [90.6, 91.4, 91.6], "volume_per_cation_site_A3": 33.85, "by_element": {"Si": {"coordination": 4.3, "bond_A": 1.724, "bader_charge_e": 3.27}, "Zr": {"coordination": 6.7, "bond_A": 2.154, "bader_charge_e": 2.69}, "O": {"coordination": 3.1, "bond_A": 2.098, "bader_charge_e": -1.36}}, "mean_stress_in_the_plane_GPa": 4.8}, "r²SCAN": {"a_b_c_A": [5.266, 5.076, 5.109], "angles_deg": [90.6, 91.5, 91.7]}, "PBEsol": {"a_b_c_A": [5.242, 5.051, 5.081], "angles_deg": [90.6, 91.3, 91.6]}, "LDA": {"a_b_c_A": [5.201, 5.013, 5.039], "angles_deg": [90.7, 91.3, 91.5]}, "gap_eV": {"r²SCAN+rVV10": 3.96, "r²SCAN": 3.96, "PBEsol": 3.44, "LDA": 3.45, "HSE06": 5.07}, "last_filled_and_first_empty_levels'_shifts_from_the_polar_phase_eV": {"HSE06": [0.06, -0.29]}}, "tetragonal (P4₂/nmc)": {"search": "PET-MAD relaxed 27 starts, of which 27 kept this phase, and r²SCAN+rVV10 refined 4.", "r²SCAN+rVV10": {"a_b_c_A": [5.222, 5.065, 5.108], "angles_deg": [90.4, 91.6, 91.9], "volume_per_cation_site_A3": 33.74, "by_element": {"Si": {"coordination": 4.0, "bond_A": 1.672, "bader_charge_e": 3.3}, "Zr": {"coordination": 6.4, "bond_A": 2.136, "bader_charge_e": 2.69}, "O": {"coordination": 2.9, "bond_A": 2.075, "bader_charge_e": -1.37}}, "mean_stress_in_the_plane_GPa": 0.9, "rms_shift_from_the_pure_phase_A": 0.26, "share_of_Hf_and_Zr_with_eight_bonds_of_those_that_vacancies_allow": 0.53}, "r²SCAN": {"a_b_c_A": [5.236, 5.071, 5.127], "angles_deg": [90.4, 91.6, 92.1]}, "PBEsol": {"a_b_c_A": [5.2, 5.052, 5.101], "angles_deg": [90.4, 91.6, 92.0]}, "LDA": {"a_b_c_A": [5.14, 5.027, 5.055], "angles_deg": [90.4, 91.8, 92.0]}, "gap_eV": {"r²SCAN+rVV10": 4.59, "r²SCAN": 4.56, "PBEsol": 4.06, "LDA": 4.07, "HSE06": 5.75}, "last_filled_and_first_empty_levels'_shifts_from_the_polar_phase_eV": {"HSE06": [-0.15, 0.18]}}, "best-oriented polar": {"search": "PET-MAD relaxed 18 starts, of which 18 kept this phase, and r²SCAN+rVV10 refined 3.", "r²SCAN+rVV10": {"a_b_c_A": [5.297, 5.08, 5.067], "angles_deg": [90.7, 91.2, 90.9], "volume_per_cation_site_A3": 34.07, "by_element": {"Si": {"coordination": 4.5, "bond_A": 1.718, "bader_charge_e": 3.3}, "Zr": {"coordination": 6.4, "bond_A": 2.134, "bader_charge_e": 2.69}, "O": {"coordination": 3.0, "bond_A": 2.083, "bader_charge_e": -1.36}}, "mean_stress_in_the_plane_GPa": 1.3}, "PBEsol": {"a_b_c_A": [5.283, 5.07, 5.051], "angles_deg": [90.8, 91.2, 90.9]}, "LDA": {"a_b_c_A": [5.236, 5.028, 5.017], "angles_deg": [90.8, 91.1, 90.9]}, "gap_eV": {"r²SCAN+rVV10": 4.29, "PBEsol": 3.74, "LDA": 3.73, "HSE06": 5.42}, "last_filled_and_first_empty_levels'_shifts_from_the_polar_phase_eV": {"HSE06": [0.0, 0.0]}}, "non-polar orthorhombic (Pbcn)": {"not_found": "It wasn't found without stress, so it wasn't tried as a film."}}, "r²SCAN+rVV10_structure_of_the_polar_phase": {"cell_A": [[10.593, -0.039, -0.09], [-0.125, 10.159, -0.09], [-0.125, -0.039, 10.133]], "fractional_positions": {"Si": "0.0548 0.9565 0.9736; 0.2224 0.4868 0.2577", "Zr": "0.0102 0.0160 0.5096; 0.9831 0.2383 0.2458; 0.9862 0.2445 0.7686; 0.0246 0.5099 0.0131; 0.0078 0.5087 0.4903; 0.9889 0.7745 0.2663; 0.9853 0.7388 0.7444; 0.2331 0.0143 0.2447; 0.2407 0.9976 0.7472; 0.2625 0.2516 0.0109; 0.2586 0.2446 0.5029; 0.2264 0.5049 0.7411; 0.2800 0.7258 0.0016; 0.2546 0.7311 0.4783; 0.5055 0.0097 0.9980; 0.5103 0.0110 0.5001; 0.4845 0.2511 0.2532; 0.4814 0.2484 0.7552; 0.5277 0.5120 0.9951; 0.5083 0.5046 0.4959; 0.4898 0.7563 0.2549; 0.4810 0.7391 0.7396; 0.7325 0.0189 0.2428; 0.7318 0.0060 0.7550; 0.7610 0.2457 0.0010; 0.7641 0.2420 0.5063; 0.7375 0.5007 0.2591; 0.7357 0.5123 0.7469; 0.7753 0.7510 0.0027; 0.7544 0.7474 0.4979", "O": "0.1448 0.1626 0.1437; 0.1087 0.1413 0.3862; 0.1413 0.1400 0.6404; 0.0830 0.0982 0.8979; 0.0785 0.4116 0.1881; 0.1850 0.4099 0.4092; 0.0687 0.3982 0.6547; 0.1673 0.3812 0.9004; 0.1953 0.5941 0.1249; 0.1037 0.6337 0.3611; 0.1303 0.6421 0.6184; 0.1160 0.6344 0.8772; 0.0684 0.9196 0.1324; 0.1516 0.8864 0.3856; 0.0713 0.9010 0.6663; 0.1815 0.8846 0.9146; 0.3858 0.1189 0.1295; 0.3555 0.1047 0.3808; 0.3869 0.1081 0.6304; 0.3455 0.1148 0.8813; 0.3170 0.3709 0.1853; 0.4284 0.3349 0.4320; 0.3190 0.3466 0.6736; 0.4294 0.3454 0.9331; 0.4338 0.6463 0.1011; 0.3402 0.5931 0.3432; 0.3774 0.6069 0.6069; 0.3667 0.5990 0.8633; 0.3191 0.8551 0.1629; 0.4129 0.8425 0.4196; 0.3147 0.8413 0.6562; 0.4244 0.8512 0.9031; 0.6297 0.1511 0.1248; 0.6090 0.1424 0.3749; 0.6362 0.1401 0.6258; 0.5972 0.1365 0.8745; 0.5712 0.4081 0.1741; 0.6749 0.4036 0.4272; 0.5656 0.4087 0.6732; 0.6802 0.4068 0.9144; 0.6748 0.6291 0.1195; 0.6029 0.6376 0.3717; 0.6312 0.6406 0.6205; 0.6159 0.6501 0.8705; 0.5694 0.9098 0.1653; 0.6634 0.9006 0.4132; 0.5674 0.9019 0.6662; 0.6818 0.9122 0.9299; 0.8737 0.1190 0.1275; 0.8602 0.1102 0.3789; 0.8891 0.1122 0.6283; 0.8391 0.1361 0.8615; 0.8328 0.3641 0.1626; 0.9199 0.3499 0.4132; 0.8223 0.3484 0.6746; 0.9308 0.3529 0.9289; 0.9338 0.6481 0.1162; 0.8581 0.6224 0.3695; 0.8831 0.6077 0.6193; 0.8651 0.6186 0.8732; 0.8206 0.8534 0.1822; 0.9160 0.8546 0.4345; 0.8164 0.8417 0.6770; 0.9372 0.8681 0.9135"}}, "notes_on_the_results": {"doubts": ["The cell that is listed as the polar phase is strongly distorted, and lies 26% of the way to the tetragonal phase. The other energies count from it.", "In r²SCAN, the polar phase distorted past our own limits for counting it as that phase, or changed its variant. It ended 0.27 Å rms from the pure polar phase, with 4 atoms over 0.7 Å from its sites, and 30% of the way to the Pbcn phase.", "The cell that is listed as tetragonal is so only on average. It has distorted with the cell's own period, and only 53% of the Hf and Zr that could have eight bonds keep them. An undistorted tetragonal phase would lie higher.", "The cell that is listed as the best-oriented polar phase is strongly distorted, and lies 26% of the way to the tetragonal phase.", "In r²SCAN, the best-oriented polar phase distorted past our own limits for counting it as that phase. It ended 0.27 Å rms from the pure polar phase, with 4 atoms over 0.7 Å from its sites, and 30% of the way to the Pbcn phase."]}, "run_times": ["one phase's search with PET-MAD, and its r²SCAN+rVV10 relaxations in our DFT code, 10 runs (96 atoms): 186 to 573 s each on 4 vCPUs (AMD EPYC).", "tighter r²SCAN+rVV10 relaxations of the phases in our DFT code, 7 runs (96 atoms): 50 to 234 s each on 8 vCPUs (AMD EPYC, Intel Xeon).", "one phase's r²SCAN+rVV10 relaxations in our DFT code as a clamped film, with starts and steps from PET-MAD, 6 runs (96 atoms): 220 to 566 s each on 8 vCPUs (AMD EPYC, Intel Xeon).", "r²SCAN+rVV10 single points in our DFT code, with a search for lower electronic states and Bader charges (96 atoms): 995 s on 8 vCPUs (AMD EPYC).", "the phases, bands and saddle relaxed again in r²SCAN, in our DFT code, with steps from PET-MAD, 2 runs (96 atoms): 87 to 287 s each on 8 vCPUs (AMD EPYC, Intel Xeon).", "tighter r²SCAN relaxations of the phases in our DFT code, 2 runs (96 atoms): 33 to 246 s each on 8 vCPUs (AMD EPYC, Intel Xeon).", "r²SCAN single points in our DFT code, with a search for lower electronic states (96 atoms): 360 s on 8 vCPUs (Intel Xeon).", "the phases, bands and saddle relaxed again in PBEsol, in our DFT code, with steps from PET-MAD, 2 runs (96 atoms): 62 to 4,033 s each on 8 vCPUs (AMD EPYC).", "tighter PBEsol relaxations of the phases in our DFT code, 2 runs (96 atoms): 29 to 208 s each on 8 vCPUs (AMD EPYC, Intel Xeon).", "PBEsol single points in our DFT code, with a search for lower electronic states (96 atoms): 187 s on 8 vCPUs (AMD EPYC).", "the phases, bands and saddle relaxed again in LDA, in our DFT code, with steps from PET-MAD, 2 runs (96 atoms): 58 to 3,304 s each on 8 vCPUs (AMD EPYC, Intel Xeon).", "tighter LDA relaxations of the phases in our DFT code, 2 runs (96 atoms): 26 to 234 s each on 8 vCPUs (AMD EPYC, Intel Xeon).", "LDA single points in our DFT code, with a search for lower electronic states (96 atoms): 201 s on 8 vCPUs (AMD EPYC).", "HSE06 single points in our DFT code, with a search for lower electronic states (96 atoms): 2,697 s on 16 vCPUs (Intel Xeon).", "HSE06 single points in our DFT code, with a search for lower electronic states (96 atoms): 60 s on one H100."]}